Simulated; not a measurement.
{"material": "Re on BP(001)", "family": "semiconductors under one contact", "design": {"semiconductor": "BP", "face": "(001)", "contact": "Re"}, "name": "Re on BP(001)", "semiconductor": "BP", "semiconductor_face": "(001)", "contact": "Re", "contact_structure": "hcp", "contact_space_group": "P6_3/mmc", "spin": "none, so any magnetic order is left out", "terminating_element": null, "segregated_element": null, "method": "Periodic cells of alternating semiconductor and contact, each with two interfaces and its own orientation of the contact, which takes the strain. The learned potential PET-MAD chose each cell's endings and arrangement. Our DFT code then relaxed all but the semiconductor's middle in r²SCAN (PAW, 480 eV). A barrier joins r²SCAN's Fermi level to the bulk's HSE06 band edges through the electrostatic potential in that middle, with spin–orbit coupling in the valence edge. It and the interface energy are means of the cell's two interfaces. The interface energy is against the bulk semiconductor and the strained contact, whose strain energy is the learned potential's, at the chemical potentials given, which are in the middle of any range that is left free, and against the pure element for any added atoms. That with no reservoir has each cell at the potentials that favour it least, of those that the two crystals allow. A relaxation has settled once its forces are under 0.12 eV/Å and the next step promises under 0.03 eV, or once they are under 0.35 eV/Å and two steps have gained under 0.03 eV.", "check_against_measurements": {"summary": "The calculated electron barriers were compared with 84 published values, for cleanly laid metals and a few silicides on 16 semiconductors, and their difference between two semiconductors under one contact was 0.42 eV off (root mean square), or 0.38 eV without two partly finished cases. Diamond, SiC, GaN and ZnO were then set aside, as their barriers had been 0.6 to 1.2 eV off in separate checks of changing the contact, and on the other eleven it was 0.30 eV off, against 0.58 eV for predicting none, with barriers that were 0.16 eV too low on average, and nearly 0.4 eV on ZnS, ZnTe and CdTe. The difference between two contacts on one III–V crystal was worse than predicting none, and so was that between two nitrides or other such compounds on Si or Ge. On Ge, counting a later comparison, six of the seven contacts that were calculated under 0.35 eV measure 0.49 to 0.60. The ordered alloys, InAs, GaSb, AlSb, AlP, BP, BAs, BeTe, CdSe, the polar faces of CdS, compound contacts on any of these but Si and Ge, hole barriers, interface energies and the effect of changing the face are unchecked.", "properties": {"electron barrier": {"bar": "missed, with an error in a change of 0.42 eV, against a bar of 0.40 and 1.50 for predicting no change, once two partly finished cases are counted", "least_change_taken_as_resolved": "0.45 eV"}}, "failed": {"a barrier's change between two contacts on one III–V crystal": "an error in a change of 0.22 eV, against a bar of 0.40 and 0.17 for predicting no change", "a barrier's change between two nitrides or other such compounds on Si or Ge": "an error in a change of 0.36 eV, against a bar of 0.40 and 0.26 for predicting no change"}}, "notes": ["with one cell, the barrier is that of the arrangement found, and another search could give a different one", "every interface is clean and at 0 K; the search lets the outer 3 to 4 Å of each crystal mix, which for a reactive metal can take up most or all of the contact, as that may be only 11 Å thick", "the search is short and can miss the lowest arrangement, and the barriers have no image lowering or band bending", "the k-mesh is shifted to leave out the zone's centre, so states at a band's very edge aren't sampled; a negative barrier means that the Fermi level lies in the band, and its size is rough", "VASP supplied the band edges' small steps from the k-mesh to the true extrema, and the spin–orbit shift"], "caution": "Some of these results are doubtful; see the notes after them.", "electron_barrier_eV": 1.11, "hole_barrier_eV": 0.84, "hse06_band_gap_eV": 1.95, "interface_energy_J_per_m2": 1.72, "interface_energy_with_no_reservoir_J_per_m2": 2.15, "values_are": "means over the cells", "cells_without_a_result": 0, "barrier_standard_error_eV": 0.14, "barrier_standard_error_is": "from the 0.14 eV by which such a contact's cells usually scatter", "chemical_potentials_against_the_elements_eV": {"B": -0.48, "P": -0.48, "Re": 0.0}, "cells": [{"contact_face": "(10-10)", "contact_strains_percent": [1.1, -3.6], "area_angstrom2": 71.9, "formula": "B70P78Re71", "electron_barrier_eV": 1.11, "hole_barrier_eV": 0.84, "interface_energy_J_per_m2": 1.72, "rough_electron_barriers_at_the_semiconductors_upper_and_lower_faces_from_the_field_in_its_middle_eV": [1.21, 1.0], "k_mesh": [4, 4, 1], "largest_force_eV_per_angstrom": 0.119, "relaxation_settled": true, "thickest_mixed_layer_angstrom": 0.6, "contact_atoms": 71, "contact_atoms_over_3.6_angstrom_from_the_semiconductors": 44, "structure_from_the_learned_potential": {"lattice_angstrom": [[3.205, 6.409, 0.0], [-9.614, 3.205, 0.0], [2.77, -1.89, 38.904]], "species": ["Re", "Re", "Re", "Re", "Re", "Re", "Re", "Re", "Re", "Re", "Re", "Re", "Re", "Re", "Re", "Re", "Re", "Re", "Re", "Re", "Re", "Re", "Re", "Re", "P", "P", "P", "P", "P", "P", "P", "B", "B", "B", "B", "B", "B", "B", "P", "P", "P", "P", "P", "P", "P", "B", "B", "B", "B", "B", "B", "B", "P", "P", "P", "P", "P", "P", "P", "B", "B", "B", "B", "B", "B", "B", "P", "P", "P", "P", "P", "P", "P", "B", "B", "B", "B", "B", "B", "B", "P", "P", "P", "P", "P", "P", "P", "B", "B", "B", "B", "B", "B", "B", "P", "P", "P", "P", "P", "P", "P", "B", "B", "B", "B", "B", "B", "B", "P", "P", "P", "P", "P", "P", "P", "B", "B", "B", "B", "B", "B", "B", "P", "P", "P", "P", "P", "P", "P", "B", "B", "B", "B", "B", "B", "B", "P", "P", "P", "P", "P", "P", "P", "B", "B", "B", "B", "B", "B", "B", "P", "P", "P", "P", "P", "P", "P", "B", "B", "B", "B", "B", "B", "B", "P", "P", "P", "P", "P", "P", "P", "Re", "Re", "Re", "Re", "Re", "P", "Re", "Re", "Re", "Re", "Re", "Re", "Re", "Re", "Re", "Re", "Re", "Re", "Re", "Re", "Re", "Re", "Re", "Re", "Re", "Re", "Re", "Re", "Re", "Re", "Re", "Re", "Re", "Re", "Re", "Re", "Re", "Re", "Re", "Re", "Re", "Re", "Re", "Re", "Re", "Re", "Re", "Re"], "cartesian_positions_angstrom": [[-6.943, 7.474, -15.074], [-5.854, 2.145, -15.075], [-6.398, 4.808, -15.051], [-1.064, 0.542, -15.004], [-2.122, 5.874, -15.011], [-1.594, 3.21, -14.958], [-8.276, 2.943, -14.267], [-4.521, 6.675, -14.268], [0.786, 2.406, -14.23], [-3.971, 4.006, -14.225], [-3.451, 1.329, -14.182], [0.264, 5.084, -14.183], [-6.15, 3.452, -12.727], [-6.641, 6.161, -12.732], [2.453, 5.561, -12.688], [-2.427, 7.26, -12.685], [-1.288, 1.861, -12.498], [-1.892, 4.559, -12.49], [-3.728, 2.62, -11.932], [0.553, 3.792, -11.939], [-4.794, 8.014, -11.869], [-8.426, 4.363, -11.812], [-4.369, 5.256, -11.809], [0.017, 6.41, -11.592], [2.164, 6.616, -10.622], [-2.132, 6.219, -10.611], [-1.598, 3.211, -10.442], [-7.942, 6.088, -10.153], [-4.87, 3.535, -10.158], [-7.925, 3.035, -9.993], [-4.885, 6.584, -9.994], [-0.004, 6.407, -9.328], [0.002, 3.173, -9.142], [-3.202, 3.236, -9.146], [-3.234, 6.441, -8.997], [-6.372, 9.584, -8.996], [-6.358, 3.229, -8.954], [-6.451, 6.388, -8.952], [0.002, 4.822, -8.083], [-3.206, 1.587, -8.085], [-0.017, 1.605, -7.942], [-3.185, 4.805, -7.944], [-6.478, 8.008, -7.879], [-3.132, 8.018, -7.88], [-6.406, 4.808, -7.829], [-1.574, 4.817, -6.846], [-1.629, 1.592, -6.847], [-4.805, 8.012, -6.798], [1.545, 4.819, -6.8], [-4.747, 1.592, -6.8], [-8.038, 4.818, -6.768], [-4.776, 4.798, -6.768], [-1.602, 3.204, -5.704], [-1.576, 6.401, -5.68], [-8.04, 6.422, -5.658], [1.576, 6.418, -5.68], [-4.776, 3.193, -5.658], [-4.793, 6.411, -5.658], [-8.022, 3.203, -5.657], [-0.013, -0.002, -4.537], [-0.016, 3.201, -4.533], [-6.403, 3.201, -4.537], [-6.413, 6.413, -4.537], [0.001, 6.41, -4.526], [-3.187, 3.208, -4.532], [-3.19, 6.412, -4.537], [0.0, 1.602, -3.399], [0.0, 4.807, -3.399], [-6.409, 4.807, -3.399], [-6.409, 8.012, -3.399], [-3.205, 1.602, -3.399], [-3.205, 4.807, -3.399], [-3.205, 8.012, -3.399], [-4.807, 8.012, -2.266], [-8.012, 4.807, -2.266], [-4.807, 1.602, -2.266], [-4.807, 4.807, -2.266], [1.602, 4.807, -2.266], [-1.602, 1.602, -2.266], [-1.602, 4.807, -2.266], [-8.012, 3.205, -1.133], [-8.012, 6.409, -1.133], [-4.807, 3.205, -1.133], [-4.807, 6.409, -1.133], [1.602, 6.409, -1.133], [-1.602, 3.205, -1.133], [-1.602, 6.409, -1.133], [-3.205, 6.409, 0.0], [-6.409, 3.205, 0.0], [0.0, 6.409, 0.0], [-3.205, 3.205, 0.0], [-6.409, 6.409, 0.0], [-9.614, 3.205, 0.0], [0.0, 3.205, 0.0], [-3.205, 8.012, 1.133], [-6.409, 4.807, 1.133], [-3.205, 1.602, 1.133], [-3.205, 4.807, 1.133], [-6.409, 8.012, 1.133], [0.0, 1.602, 1.133], [0.0, 4.807, 1.133], [-1.602, 4.807, 2.266], [-4.807, 1.602, 2.266], [1.602, 4.807, 2.266], [-1.602, 1.602, 2.266], [-4.807, 4.807, 2.266], [-4.807, 8.012, 2.266], [-8.012, 4.807, 2.266], [-1.602, 6.409, 3.399], [-4.807, 3.205, 3.399], [1.602, 6.409, 3.399], [-1.602, 3.205, 3.399], [-4.807, 6.409, 3.399], [-8.012, 3.205, 3.399], [1.602, 3.205, 3.399], [-0.002, 3.206, 4.537], [-0.0, 6.409, 4.536], [-6.411, 6.409, 4.533], [-9.616, 3.207, 4.536], [-3.203, 3.203, 4.537], [-3.202, 6.406, 4.536], [-6.408, 3.205, 4.534], [-0.006, 4.808, 5.674], [-3.201, 1.6, 5.672], [-6.419, 8.011, 5.665], [-0.009, 1.606, 5.674], [-3.198, 4.803, 5.676], [-3.195, 8.011, 5.666], [-6.41, 4.806, 5.669], [-4.808, 8.01, 6.777], [-8.017, 4.824, 6.798], [-4.804, 4.789, 6.8], [-1.59, 7.992, 6.81], [1.589, 4.826, 6.808], [-1.61, 1.61, 6.824], [-1.598, 4.797, 6.828], [-8.026, 3.205, 7.9], [-4.796, 6.405, 7.903], [1.58, 3.233, 7.939], [-4.79, 3.176, 7.942], [-1.588, 6.394, 7.967], [1.585, 6.424, 7.965], [-1.607, 3.2, 7.985], [-6.426, 3.161, 9.004], [-6.401, 6.454, 9.006], [-3.21, 6.359, 9.059], [0.004, 0.049, 9.056], [-0.004, 3.225, 9.131], [-3.208, 3.174, 9.141], [0.0, 6.409, 9.151], [-6.411, 4.806, 10.024], [-3.224, 7.946, 10.156], [-6.403, 8.079, 10.158], [0.019, 1.618, 10.265], [-3.216, 4.786, 10.27], [-0.016, 4.813, 10.322], [-3.198, 1.584, 10.343], [-4.921, 4.786, 11.222], [-7.898, 4.817, 11.24], [-4.817, 8.01, 11.305], [1.669, 4.842, 11.35], [-1.706, 7.965, 11.367], [-1.649, 4.805, 11.489], [-1.527, 1.596, 11.483], [-5.222, 6.364, 12.326], [-7.522, 3.246, 12.327], [-5.147, 3.216, 12.372], [-7.602, 6.396, 12.394], [1.686, 6.364, 12.606], [-1.804, 6.424, 12.67], [-1.582, 3.202, 12.694], [0.538, 3.81, 14.205], [-3.575, 3.025, 14.233], [-8.429, 4.357, 14.231], [-4.033, 5.822, 14.275], [0.016, 6.611, 14.275], [-4.768, 8.204, 14.746], [2.498, 5.828, 14.927], [-6.604, 6.377, 15.035], [-5.977, 3.753, 15.056], [-2.275, 7.539, 15.078], [-1.24, 2.092, 15.075], [-1.762, 4.785, 15.102], [-3.928, 4.259, 16.591], [0.426, 5.333, 16.565], [0.929, 2.662, 16.583], [-3.377, 1.591, 16.61], [-8.183, 3.221, 16.666], [-4.431, 6.881, 16.73], [-0.97, 0.755, 17.398], [-1.49, 3.445, 17.402], [-6.311, 5.06, 17.425], [-1.996, 6.131, 17.413], [-6.834, 7.719, 17.425], [-5.775, 2.402, 17.457], [-8.448, 4.52, 19.041], [0.649, 3.983, 19.008], [-3.63, 2.925, 19.02], [0.116, 6.656, 19.019], [-4.156, 5.587, 19.056], [-4.702, 8.262, 19.063], [-6.571, 6.39, 19.868], [2.507, 5.856, 19.861], [-1.746, 4.782, 19.85], [-1.23, 2.114, 19.851], [-2.288, 7.456, 19.855], [-6.038, 3.728, 19.87], [0.909, 2.656, 21.451], [0.386, 5.318, 21.438], [-3.905, 4.253, 21.438], [-3.351, 1.583, 21.43], [-4.438, 6.932, 21.451], [-8.171, 3.19, 21.463], [-6.836, 7.726, 22.288], [-0.936, 0.788, 22.289], [-2.025, 6.118, 22.25], [-1.489, 3.453, 22.258], [-5.768, 2.379, 22.261], [-6.327, 5.05, 22.293]]}, "structure_relaxed_in_r2scan": {"lattice_angstrom": [[3.205, 6.409, 0.0], [-9.614, 3.205, 0.0], [2.791, -1.842, 38.958]], "species": ["Re", "Re", "Re", "Re", "Re", "Re", "Re", "Re", "Re", "Re", "Re", "Re", "Re", "Re", "Re", "Re", "Re", "Re", "Re", "Re", "Re", "Re", "Re", "Re", "P", "P", "P", "P", "P", "P", "P", "B", "B", "B", "B", "B", "B", "B", "P", "P", "P", "P", "P", "P", "P", "B", "B", "B", "B", "B", "B", "B", "P", "P", "P", "P", "P", "P", "P", "B", "B", "B", "B", "B", "B", "B", "P", "P", "P", "P", "P", "P", "P", "B", "B", "B", "B", "B", "B", "B", "P", "P", "P", "P", "P", "P", "P", "B", "B", "B", "B", "B", "B", "B", "P", "P", "P", "P", "P", "P", "P", "B", "B", "B", "B", "B", "B", "B", "P", "P", "P", "P", "P", "P", "P", "B", "B", "B", "B", "B", "B", "B", "P", "P", "P", "P", "P", "P", "P", "B", "B", "B", "B", "B", "B", "B", "P", "P", "P", "P", "P", "P", "P", "B", "B", "B", "B", "B", "B", "B", "P", "P", "P", "P", "P", "P", "P", "B", "B", "B", "B", "B", "B", "B", "P", "P", "P", "P", "P", "P", "P", "Re", "Re", "Re", "Re", "Re", "P", "Re", "Re", "Re", "Re", "Re", "Re", "Re", "Re", "Re", "Re", "Re", "Re", "Re", "Re", "Re", "Re", "Re", "Re", "Re", "Re", "Re", "Re", "Re", "Re", "Re", "Re", "Re", "Re", "Re", "Re", "Re", "Re", "Re", "Re", "Re", "Re", "Re", "Re", "Re", "Re", "Re", "Re"], "cartesian_positions_angstrom": [[-6.96, 7.5, -15.133], [-5.85, 2.119, -15.145], [-6.41, 4.807, -15.098], [-1.065, 0.563, -15.057], [-2.133, 5.847, -15.067], [-1.601, 3.206, -15.015], [-8.266, 2.962, -14.295], [-4.556, 6.646, -14.298], [0.79, 2.415, -14.286], [-4.0, 3.989, -14.296], [-3.476, 1.307, -14.211], [0.266, 5.101, -14.208], [-6.158, 3.456, -12.772], [-6.654, 6.166, -12.766], [2.458, 5.597, -12.73], [-2.456, 7.226, -12.737], [-1.293, 1.868, -12.528], [-1.913, 4.542, -12.539], [-3.709, 2.604, -11.982], [0.501, 3.804, -11.978], [-4.805, 8.012, -11.877], [-8.399, 4.36, -11.862], [-4.415, 5.251, -11.862], [-0.003, 6.409, -11.523], [2.163, 6.619, -10.632], [-2.171, 6.202, -10.639], [-1.6, 3.206, -10.422], [-7.986, 6.11, -10.168], [-4.825, 3.502, -10.166], [-7.923, 3.072, -9.997], [-4.892, 6.54, -9.998], [0.003, 6.411, -9.287], [-0.014, 3.169, -9.126], [-3.184, 3.243, -9.124], [-3.236, 6.435, -8.995], [-6.375, 9.591, -8.995], [-6.335, 3.233, -8.973], [-6.478, 6.382, -8.973], [0.003, 4.817, -8.059], [-3.203, 1.594, -8.058], [-0.023, 1.599, -7.927], [-3.178, 4.813, -7.927], [-6.474, 7.999, -7.89], [-3.136, 8.025, -7.89], [-6.408, 4.807, -7.843], [-1.575, 4.821, -6.832], [-1.626, 1.59, -6.832], [-4.805, 8.012, -6.802], [1.555, 4.813, -6.797], [-4.756, 1.598, -6.798], [-8.035, 4.813, -6.769], [-4.78, 4.802, -6.769], [-1.601, 3.205, -5.695], [-1.576, 6.407, -5.674], [-8.034, 6.418, -5.657], [1.579, 6.413, -5.674], [-4.782, 3.197, -5.658], [-4.794, 6.413, -5.659], [-8.023, 3.201, -5.659], [-0.012, -0.003, -4.535], [-0.012, 3.201, -4.532], [-6.406, 3.2, -4.536], [-6.412, 6.414, -4.536], [0.001, 6.409, -4.525], [-3.192, 3.209, -4.532], [-3.192, 6.412, -4.535], [0.0, 1.602, -3.399], [0.0, 4.807, -3.399], [-6.409, 4.807, -3.399], [-6.409, 8.012, -3.399], [-3.205, 1.602, -3.399], [-3.205, 4.807, -3.399], [-3.205, 8.012, -3.399], [-4.807, 8.012, -2.266], [-8.012, 4.807, -2.266], [-4.807, 1.602, -2.266], [-4.807, 4.807, -2.266], [1.602, 4.807, -2.266], [-1.602, 1.602, -2.266], [-1.602, 4.807, -2.266], [-8.012, 3.205, -1.133], [-8.012, 6.409, -1.133], [-4.807, 3.205, -1.133], [-4.807, 6.409, -1.133], [1.602, 6.409, -1.133], [-1.602, 3.205, -1.133], [-1.602, 6.409, -1.133], [-3.205, 6.409, 0.0], [-6.409, 3.205, 0.0], [0.0, 6.409, 0.0], [-3.205, 3.205, 0.0], [-6.409, 6.409, 0.0], [-9.614, 3.205, 0.0], [0.0, 3.205, 0.0], [-3.205, 8.012, 1.133], [-6.409, 4.807, 1.133], [-3.205, 1.602, 1.133], [-3.205, 4.807, 1.133], [-6.409, 8.012, 1.133], [0.0, 1.602, 1.133], [0.0, 4.807, 1.133], [-1.602, 4.807, 2.266], [-4.807, 1.602, 2.266], [1.602, 4.807, 2.266], [-1.602, 1.602, 2.266], [-4.807, 4.807, 2.266], [-4.807, 8.012, 2.266], [-8.012, 4.807, 2.266], [-1.602, 6.409, 3.399], [-4.807, 3.205, 3.399], [1.602, 6.409, 3.399], [-1.602, 3.205, 3.399], [-4.807, 6.409, 3.399], [-8.012, 3.205, 3.399], [1.602, 3.205, 3.399], [-0.002, 3.202, 4.536], [-0.001, 6.404, 4.535], [-6.412, 6.404, 4.531], [-9.616, 3.203, 4.534], [-3.203, 3.198, 4.536], [-3.202, 6.401, 4.534], [-6.409, 3.2, 4.53], [-0.006, 4.802, 5.673], [-3.202, 1.593, 5.672], [-6.419, 8.004, 5.662], [-0.008, 1.6, 5.672], [-3.199, 4.797, 5.674], [-3.199, 8.004, 5.662], [-6.412, 4.799, 5.665], [-4.811, 8.0, 6.773], [-8.018, 4.811, 6.796], [-4.807, 4.782, 6.795], [-1.594, 7.983, 6.805], [1.591, 4.815, 6.805], [-1.608, 1.598, 6.82], [-1.599, 4.787, 6.825], [-8.028, 3.19, 7.898], [-4.803, 6.395, 7.9], [1.585, 3.221, 7.934], [-4.794, 3.167, 7.934], [-1.589, 6.384, 7.962], [1.588, 6.412, 7.962], [-1.606, 3.184, 7.98], [-6.43, 3.146, 8.996], [-6.403, 6.438, 9.011], [-3.217, 6.35, 9.049], [0.004, 0.028, 9.06], [0.003, 3.209, 9.121], [-3.213, 3.16, 9.126], [0.003, 6.394, 9.143], [-6.407, 4.785, 10.023], [-3.224, 7.939, 10.148], [-6.404, 8.056, 10.172], [0.025, 1.604, 10.254], [-3.217, 4.771, 10.241], [-0.012, 4.794, 10.306], [-3.203, 1.568, 10.325], [-4.913, 4.755, 11.211], [-7.891, 4.776, 11.247], [-4.808, 7.989, 11.305], [1.653, 4.821, 11.371], [-1.708, 7.937, 11.368], [-1.649, 4.8, 11.459], [-1.532, 1.597, 11.464], [-5.18, 6.338, 12.3], [-7.515, 3.204, 12.345], [-5.148, 3.192, 12.365], [-7.555, 6.357, 12.425], [1.691, 6.367, 12.588], [-1.82, 6.393, 12.646], [-1.605, 3.204, 12.655], [0.511, 3.909, 14.177], [-3.566, 3.085, 14.253], [-8.4, 4.562, 14.142], [-3.997, 5.914, 14.285], [0.012, 6.667, 14.264], [-4.751, 8.285, 14.741], [2.522, 5.917, 14.922], [-6.605, 6.445, 14.992], [-5.986, 3.795, 15.066], [-2.27, 7.601, 15.105], [-1.227, 2.164, 15.063], [-1.756, 4.846, 15.121], [-3.941, 4.295, 16.59], [0.445, 5.422, 16.557], [0.934, 2.726, 16.545], [-3.35, 1.652, 16.603], [-8.156, 3.275, 16.654], [-4.448, 6.924, 16.73], [-0.961, 0.814, 17.413], [-1.465, 3.513, 17.417], [-6.317, 5.129, 17.427], [-1.994, 6.19, 17.428], [-6.857, 7.783, 17.426], [-5.756, 2.457, 17.477], [-8.423, 4.58, 19.031], [0.654, 4.046, 19.018], [-3.611, 2.973, 19.02], [0.119, 6.71, 19.02], [-4.146, 5.644, 19.048], [-4.689, 8.323, 19.047], [-6.565, 6.445, 19.852], [2.521, 5.904, 19.848], [-1.755, 4.831, 19.85], [-1.209, 2.156, 19.842], [-2.292, 7.515, 19.867], [-6.034, 3.788, 19.853], [0.929, 2.703, 21.455], [0.394, 5.36, 21.439], [-3.892, 4.303, 21.453], [-3.346, 1.625, 21.439], [-4.436, 6.991, 21.459], [-8.159, 3.24, 21.46], [-6.833, 7.774, 22.291], [-0.926, 0.837, 22.282], [-2.022, 6.165, 22.264], [-1.481, 3.497, 22.255], [-5.757, 2.435, 22.264], [-6.307, 5.102, 22.297]]}}], "notes_on_the_results": {"notes": ["in cell 1 the two interfaces together are rich in the semiconductor's anions, as the search could choose among a face's endings and add atoms; a real contact with fewer to draw on could have another barrier", "the search could add or remove atoms at the chemical potentials given, as if from a reservoir, and the interface energy includes what that gained; had the two crystals been their only source, with pure elements left over, the same cells would give 2.15 J/m², or less if those elements reacted in turn"]}, "run_times": ["structure search with the learned potential PET-MAD, 5 runs (174 to 219 atoms): 785 to 1,529 s each on 16 vCPUs (AMD EPYC, Intel Xeon).", "r²SCAN relaxation in our DFT code (219 atoms): 370 s on 16 vCPUs (AMD EPYC).", "r²SCAN single point in our DFT code (219 atoms): 4,226 s on 16 vCPUs (Intel Xeon)."]}